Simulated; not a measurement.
{"formula": "Ba2TiNbO6", "space_group": "Fm-3m", "property": "magnetic moments under pressure", "method": {"name": "r²SCAN+U (U = 1.4 eV on Ti), from cells of slightly less and more volume with the shape and atoms relaxed, at 0 K", "program": "dft", "known_error": "In our tests of r²SCAN on three strongly magnetic metals, the net moment's fall with pressure was within 12% of the measured one in two of them, but three times too small in YFe₂, and in 29 crystals whose d ln m/d ln V was 1 or more, another meta-GGA found no magnetic order in half, and typically differed by a factor of two in the rest."}, "notes": ["The remaining notes are on the crystal's structure and ground state.", "r²SCAN+U can choose the wrong magnetic order, or give one to a crystal that really has none."], "caution": "Some of these results are doubtful; see the notes after them.", "structure": {"cell": {"a": 8.102}, "sites": [["Ba", "8c", 0.25, 0.25, 0.25], ["Ti", "4a", 0, 0, 0], ["Nb", "4b", 0.5, 0.5, 0.5], ["O", "24e", 0.2493, 0, 0]], "relaxed_in": "r²SCAN+U (U = 1.4 eV on Ti)", "starting_structure": "a calculated one from the Alexandria database"}, "values": {"log_moment_slope_with_log_volume": null, "hydrostatic_bulk_modulus_GPa": null}, "ground_state": {"method": "r²SCAN+U", "program": "dft", "energy_above_hull_meV_per_atom": 0, "magnetic_order": "ferromagnetic"}, "notes_on_the_results": {"notes": ["Under pressure no slope is given, since this state's structure is not its own minimum.", "Its elastic constants didn't settle whether the structure is mechanically stable, and these results are for it with its symmetry kept.", "The remaining notes are on the crystal's structure and ground state.", "Relaxing the crystal in its magnetic order failed or led to another order, so its structure is not its own minimum.", "The crystal comes out as a metal with its U, which suits insulators: a U favours moments, and an order of charges or orbitals that would open a gap can be missed."]}}